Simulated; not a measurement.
{"formula": "Zr6NiSn2", "space_group": "P-62m", "property": "Bader charges", "method": {"name": "r²SCAN, with Bader's analysis of the density", "program": "our DFT code", "known_error": "In our tests on over 100 crystals, our DFT code's and VASP's mean charges of an element differed by 0.01 e in the median, and by about 0.3 e at most, in perchlorates, where our DFT code's match a calculation with all the electrons."}, "notes": ["A Bader charge is not an oxidation state: in a salt it's usually smaller, and in an alloy it also counts how the atoms share the space.", "Our own script averages the atoms' charges, and gives any maximum of the density on a bond between two like atoms of a non-metal or metalloid to those atoms.", "Electrons between the atoms, as in an electride, count as an atom's unless the density has a maximum there.", "The values leave out spin–orbit coupling."], "values": {"mean_charges_e": {"Zr": 0.95, "Ni": -2.18, "Sn": -1.77}, "mean_basin_volumes_Å3": {"Zr": 18.5, "Ni": 22.3, "Sn": 30.2}}, "structure": {"cell": {"a": 7.93, "c": 3.556}, "sites": [["Zr", "3f", 0.3984, 0, 0], ["Zr", "3g", 0.7573, 0, 0.5], ["Ni", "1a", 0, 0, 0], ["Sn", "2d", "1/3", "2/3", 0.5]], "relaxed_in": "r²SCAN", "starting_structure": "a calculated one from the Materials Project"}, "ground_state": {"method": "r²SCAN", "program": "our DFT code", "energy_above_hull_meV_per_atom": 0, "magnetic_order": "none"}, "run_times": {"this_property": ["Our DFT code, r²SCAN single point with Bader charges (9 atoms, 686 k-points): 41 s on 4 vCPUs (AMD EPYC)."]}}